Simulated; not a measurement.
{"property": "capture of carriers at a defect's level", "host": "diamond", "formula": "C", "space_group": "Fd-3m", "defect": "Al on a site of C next to an interstitial C", "symbol": "Al_C–C_i", "level": "(-2/-3)", "method": "Every value is calculated by DFT, and not measured, in our plane-wave PAW DFT code. Each is under its method's name: the screened hybrid HSE06; DD-r²SCAN, which is r²SCAN with a share of 1/ε∞ = 0.173 of unscreened exact exchange; the middle-range hybrid HISS; or plain r²SCAN, whose gap is too narrow. The cell has 216 sites, on r²SCAN's lattice, with a shifted 2×2×2 k-mesh and smooth cutoffs centred on 390 eV (HSE06, DD-r²SCAN, HISS and r²SCAN). Each charge's start came from a search of many sites, shapes and spins in r²SCAN and HSE06, on an earlier build. HSE06 relaxed those starts. To find two states that a downhill path joins, one charge's structure is then given the other charge and relaxed. Each method relaxed both states at those spins, and followed each along the line through the minima, with closed shells kept unpolarised. Lower electronic states were searched for at both minima's structures, and not at the other points. The points take a looser SCF tolerance than the default, which moved a test's energy by under 0.2 meV. Where the carrier leaves its orbital on the defect, the difference of the two curves is extended as a straight line. Levels have Kumagai and Oba's correction (Phys. Rev. B 89, 195205), and count from that method's own band edges. Cross-sections follow Alkauskas, Yan and Van de Walle (Phys. Rev. B 90, 075202), on each method's anharmonic curves. All take HSE06's electron–phonon coupling with the bands within 26 meV of the edge, uncorrected for the cell's charge, and a point charge's Sommerfeld factor at HSE06's harmonic mean mass. That analysis is by our own code. There is no spin–orbit coupling, dispersion term, vibrational entropy or narrowing of the gap by vibrations.", "lab_check": {"result": "This kind missed most of the marks that were set before it was compared with measurements. Only its levels passed. The figures are HSE06's, mostly for Si, Ge and GaN, and no gate oxide or silicon nitride was checked.", "levels": "Passed in HSE06 and DD-r²SCAN, and missed in the other two. 55 of 57 were found, and missed by 0.13 eV on average (10% of the gap), and by up to 0.67. DD-r²SCAN's missed by 0.13, HISS's by 0.18 and r²SCAN's by 0.28. Differences within a host missed by 0.14 eV, which is 90% of their mean size, though those over 0.2 eV had the right sign in 93% of pairs. The only three in oxides (Ga₂O₃ and ZnO) were all about 0.4 eV too shallow (34 to 71% of their depth). HSE06's gaps of GaN and AlN are 8% too narrow, and the other hybrids' 5 to 16% too wide. Oxides' gaps may be further off.", "relaxation_energies": "Missed. 20 were too large by 0.17 eV on average (53% of the measured mean), as an offset and not a factor, and the other hybrids' were larger still. In GaN about 0.07 eV of that comes from how the measured ones are defined. Changes within a host were good to 28%, and those over 0.1 eV had the right sign in 96% of pairs. Ten phonon energies were 37% too low, largely as they leave out the ions beyond the cell.", "light": "Missed. All 16 energies were too low, by 0.45 eV on average (17%; DD-r²SCAN's missed by 12% and HISS's by 11%) and by up to 1.3 in ZnO, though changes over 0.2 eV within a host all had the right sign. Ten widths in GaN were within 11% on average, but their order was unreliable.", "cross_sections": "Missed badly. 30 of 44 got a value. The 16 that release under three times their relaxation energy were off by a median factor of 10, and by up to 10⁵. The other 14 were off by a median factor of about 6,000, and by up to 10¹⁰ or more, nearly all too low, as were all 7 at attractive centres.", "barriers": "Missed. The cross-sections' own had a value for only 11, which missed by 0.02 eV on average, or as much as their size. Of the 16 classical barriers on the curves, 8 were under 0.1 eV, and the rest were 0.12 to 2.3 eV. So a high barrier or a small cross-section here doesn't show that the real capture is slow."}, "known_error": "A random sample, of 69 levels of 25 defects, was repeated in HSE06 in a cell about twice as large, at one k-point. In gaps over 2 eV the levels moved by 0.3% of the gap on average, the relaxation energies by 1.5% of their mean and the barriers by 5% of theirs. In narrower gaps those were 1.3%, 7% and 27%, the last mostly in a few cases. Cross-sections typically moved under twofold, but at worst by over 10⁵ (in Ge). By the later, fuller set of those repeats, about one in nine distances between the minima, and one in seven Huang–Rhys factors, moved by 10% or more. Searching 26 crossings in all coordinates changed their barriers by about 20% of their mean, and lowered 5 by over 0.1 eV. In a small cell, VASP's HSE06 repeated 172 sums of the two relaxation energies to 0.3% of their mean in the wider gaps, and to 0.5% in the narrower. In one more it ended in another electronic state, and was 55% higher. A barrier that rests on an extended curve is rough. Searching 61 defects again, with three times the random moves, found a lower state at 7 of their 183 stable charges (4%).", "definitions": "Q is the mass-weighted distance along the straight line from the higher charge's minimum (x = 0) to the lower's (x = 1). A charge's relaxation energy is its energy at the other's structure above its own minimum. Its phonon energy is from the cell's curvature along Q about that minimum, and its Huang–Rhys factor counts the phonons in its relaxation. A barrier on the curves is the least classical energy at which the two states meet, with the carrier at its band's edge. Tunnelling or a crossing off the line can make a real activation energy far lower, and a repulsive centre's field adds to it. Marcus's is (released − λ)²/4λ, for the mean relaxation energy λ, where the two are within twofold. A capture is inverted if it releases more than the final charge's relaxation energy. Light's energies are vertical ones, between the level and that band's edge. They're given where they lie in the gap and both charges keep the carrier on the defect, and don't show that it glows. A width is at half height, for a Gaussian. It takes one vibration along the line for all those in the cell, and so is narrower than they would give wherever soft and stiff ones both take part. A cross-section is for direct capture by many phonons alone, into one final structure, and is the coefficient over √(3kT/m), with the density-of-states mass. It leaves out capture through excited or hydrogen-like states, other vibrations, Auger capture and light, so a real one can be far larger. The carrier is taken to be in its band, though many oxides trap holes by themselves. A host's atom between the sites, with an empty site beside it, has sometimes just swung aside by about 1 Å, with its bonds whole. A small v is a vacancy.", "notes_with_values_in_HSE06_unless_they_name_another_method": ["Some of these results are doubtful; see the notes after them."], "band_gap_eV": {"HSE06": 5.29, "DD-r²SCAN": 5.59, "HISS": 6.02, "r²SCAN": 4.36}, "level_above_valence_band_eV": {"HSE06": 4.17, "DD-r²SCAN": 4.32, "HISS": 4.58, "r²SCAN": 3.67}, "distance_between_the_minima_u½Å": {"HSE06": 1.03, "DD-r²SCAN": 1.06, "HISS": 1.1, "r²SCAN": 1.0}, "longest_move_of_an_atom_Å": {"HSE06": 0.13, "DD-r²SCAN": 0.14, "HISS": 0.15, "r²SCAN": 0.13}, "states": [{"charge": -2, "net_spin_μB": 1, "structure_in_HSE06": "One Al lies 0.35 Å from a 4-fold site of C, with 5 C at 1.86 to 1.94 Å. One C lies 0.86 Å from a 4-fold site of C, with 3 C at 1.31 to 1.39 Å. One C lies 0.86 Å from a 4-fold site of C, with 3 C at 1.31 to 1.39 Å. A 4-fold site of C is empty, 1.20 Å from the Al, 1.41 Å from the C and 1.41 Å from the C. Of the host's other atoms, these have drawn apart: C–C from 1.54 to 2.39 Å and C–C from 1.54 to 2.39 Å.", "relaxation_energy_eV": {"HSE06": 0.4, "DD-r²SCAN": 0.44, "HISS": 0.51, "r²SCAN": 0.34}, "phonon_energy_meV": {"HSE06": 58, "DD-r²SCAN": 59, "HISS": 60, "r²SCAN": 57}, "Huang_Rhys_factor": {"HSE06": 7.0, "DD-r²SCAN": 7.6, "HISS": 8.5, "r²SCAN": 6.0}}, {"charge": -3, "net_spin_μB": 0, "structure_in_HSE06": "One Al lies 0.45 Å from a 4-fold site of C, with 8 C at 1.90 to 2.41 Å. One C lies 0.87 Å from a 4-fold site of C, with 3 C at 1.29 to 1.38 Å. One C lies 0.87 Å from a 4-fold site of C, with 3 C at 1.29 to 1.38 Å. A 4-fold site of C is empty, 1.09 Å from the Al, 1.46 Å from the C and 1.46 Å from the C. Of the host's other atoms, these have drawn apart: C–C from 1.54 to 2.38 Å and C–C from 1.54 to 2.38 Å.", "relaxation_energy_eV": {"HSE06": 0.43, "DD-r²SCAN": 0.46, "HISS": 0.49, "r²SCAN": 0.4}, "phonon_energy_meV": {"HSE06": 61, "DD-r²SCAN": 61, "HISS": 61, "r²SCAN": 61}, "Huang_Rhys_factor": {"HSE06": 7.2, "DD-r²SCAN": 7.5, "HISS": 8.1, "r²SCAN": 6.6}}], "electron_capture": {"reaction": "Al_C–C_i(-2) + e⁻ → Al_C–C_i(-3)", "centre": "repulsive", "energy_released_eV": {"HSE06": 1.12, "DD-r²SCAN": 1.27, "HISS": 1.44, "r²SCAN": 0.69}, "barrier_on_the_curves_eV": {"r²SCAN": 0.06}, "Marcus's_barrier_eV": {"HSE06": 0.29, "DD-r²SCAN": 0.37, "HISS": 0.44, "r²SCAN": 0.07}, "emitted_light_eV": {"HSE06": 0.69, "DD-r²SCAN": 0.81, "HISS": 0.95, "r²SCAN": 0.29}, "its_width_at_0_K_eV": {"HSE06": 0.36, "DD-r²SCAN": 0.37, "HISS": 0.38}, "absorbed_light_that_frees_the_carrier_eV": {"HSE06": 1.53, "DD-r²SCAN": 1.71, "HISS": 1.94, "r²SCAN": 1.04}, "doubts_on_the_cross_section": "A point charge overstates the repulsion of so heavy or weakly screened a carrier.", "direct_multiphonon_cross_section_at_300_K_cm²": {"HSE06": 1.6e-23, "DD-r²SCAN": 2.6e-24, "HISS": "under 1e-24", "r²SCAN": 1.4e-21}, "in_HSE06": {"coupling_eV_per_u½Å": 0.035, "coupling_taken_at": "Al_C–C_i(-3)", "Sommerfeld_factor_at_300_K": 1.8e-06, "coefficient_at_300_K_cm³_per_s": 2.7e-16, "cross_section_cm²": {"150 K": "under 1e-24", "450 K": 2.4e-22}, "its_activation_energy_near_300_K_eV": 0.17}}, "hole_capture": {"reaction": "Al_C–C_i(-3) + h⁺ → Al_C–C_i(-2)", "centre": "attractive", "energy_released_eV": {"HSE06": 4.17, "DD-r²SCAN": 4.32, "HISS": 4.58, "r²SCAN": 3.67}, "barrier_rests_on_an_extended_curve_in": "HSE06, DD-r²SCAN, HISS and r²SCAN", "barrier_on_the_curves_eV": {"HSE06": "over 2.5", "DD-r²SCAN": "over 2.5", "HISS": "over 2.5", "r²SCAN": "over 2.5"}, "Marcus's_barrier_eV": {"HSE06": "over 2.5", "DD-r²SCAN": "over 2.5", "HISS": "over 2.5", "r²SCAN": "over 2.5"}, "emitted_light_eV": {"HSE06": 3.77, "DD-r²SCAN": 3.88, "HISS": 4.07, "r²SCAN": 3.32}, "its_width_at_0_K_eV": {"HSE06": 0.32, "DD-r²SCAN": 0.35, "HISS": 0.39, "r²SCAN": 0.26}, "absorbed_light_that_frees_the_carrier_eV": {"HSE06": 4.61, "DD-r²SCAN": 4.78, "HISS": 5.07, "r²SCAN": 4.07}, "doubts_on_the_cross_section": "In HSE06 the capture releases over three times its relaxation energy, where one vibration gives far too little, and other routes usually take over. An attractive centre often captures much faster through its hydrogen-like states.", "direct_multiphonon_cross_section_at_300_K_cm²": {"HSE06": "under 1e-24", "DD-r²SCAN": "under 1e-24", "HISS": "under 1e-24", "r²SCAN": "under 1e-24"}, "in_HSE06": {"coupling_eV_per_u½Å": 0.0098, "coupling_taken_at": "Al_C–C_i(-2)", "Sommerfeld_factor_at_300_K": 48.0}}, "agreement_between_methods": {"the_level_lies": {"in the gap's upper half": "HSE06, DD-r²SCAN, HISS and r²SCAN"}, "the_lower_barrier_on_the_curves_is": {"the electron's": "HSE06, DD-r²SCAN, HISS and r²SCAN"}, "the_electron's_capture_is": {"inverted": "HSE06, DD-r²SCAN, HISS and r²SCAN"}, "the_hole's_capture_is": {"inverted": "HSE06, DD-r²SCAN, HISS and r²SCAN"}, "range_of_λ_among_the_hybrids_as_percent_of_its_mean": 17}, "atoms_in_HSE06": {"orbital_that_takes_the_carrier": "By Löwdin's projections at x = 0.5 and one k-point, which can make like atoms differ, it has 44% on C7 (mostly p), 11% on C1 (mostly p) and 10% on C2 (mostly p), and 4% on the half of the atoms that is furthest from the defect.", "bonds_and_near_distances_that_change_most_Å_from_-2_to_-3": ["C7–Al1 2.436 → 2.208", "C8–Al1 1.865 → 1.944", "C11–C7 1.538 → 1.584", "C2–C1 1.307 → 1.286", "C9–Al1 1.884 → 1.903", "C10–Al1 1.884 → 1.903"], "columns": "atom | place at x = 0, in Å from the defect's middle | move to x = 1, in Å | moments at x = 0 and 1, in μB", "nearest_atoms": ["C1 | -0.84 -0.72 -0.08 | 0.03 -0.08 -0.01 | 0.10 0.00", "C2 | 0.08 -0.72 0.84 | 0.01 -0.08 -0.03 | 0.10 0.00", "Al1 | 0.74 1.04 -0.74 | -0.09 0.00 0.09 | 0.04 0.00", "C3 | 1.30 -0.23 0.62 | 0.00 -0.03 0.01 | 0.01 0.00", "C4 | -0.62 -0.23 -1.30 | -0.01 -0.03 0.00 | 0.01 0.00", "C5 | -0.21 -1.55 1.91 | 0.00 -0.03 0.00 | 0.01 0.00", "C6 | -1.91 -1.55 0.21 | 0.00 -0.03 0.00 | 0.01 0.00", "C7 | -0.97 1.36 0.97 | 0.07 0.04 -0.07 | 0.39 0.00", "C8 | 1.95 0.29 -1.95 | -0.03 0.02 0.03 | 0.01 0.00", "C9 | -0.08 2.27 -1.90 | 0.00 0.00 0.01 | 0.01 0.00", "C10 | 1.90 2.27 0.08 | -0.01 0.00 0.00 | 0.01 0.00", "C11 | -1.82 0.41 1.82 | 0.05 0.01 -0.05 | 0.01 0.00"]}, "curves_in_HSE06": {"columns": "x | Q in u½Å | the cell's energy in eV above its own minimum, of Al_C–C_i(-2) | of Al_C–C_i(-3). Brackets mark a point that the curve leaves out, as one charge's electrons are changing their state there or before it, and a dash one that wasn't obtained.", "points": ["-2.39 | -2.47 | 2.606 | 4.626", "-1.77 | -1.83 | 1.406 | 3.114", "-1.17 | -1.21 | 0.606 | 1.941", "-0.58 | -0.59 | 0.144 | 1.045", "0.00 | 0.00 | 0.000 | 0.434", "0.25 | 0.26 | 0.026 | 0.248", "0.50 | 0.52 | 0.105 | 0.112", "0.75 | 0.77 | 0.233 | 0.029", "1.00 | 1.03 | 0.405 | 0.000", "1.56 | 1.61 | (0.723) | 0.153", "2.09 | 2.16 | – | 0.626", "2.59 | 2.67 | – | 1.434", "3.07 | 3.17 | – | 2.643"]}, "host_crystal": {"primitive_cell_Å": ["0.0000 1.7799 -1.7799", "-1.7799 -1.7799 0.0000", "0.0000 1.7799 1.7799"], "supercell_matrix": [[-3, 0, 3], [-3, 0, -3], [-3, -6, -3]], "nearest_image_Å": 10.7, "means_over_directions_in_r²SCAN": {"optical_permittivity": 5.78, "static_permittivity": 5.78}, "masses_of_one_band_and_valley_in_HSE06": {"electron": {"density_of_states": 0.48, "harmonic_mean": 0.37}, "hole": {"density_of_states": 0.61, "harmonic_mean": 0.33}}}, "notes_on_the_results": {"notes_with_values_in_HSE06_unless_they_name_another_method": ["This Al_C–C_i(-2) lies 0.56 eV above the lowest that was found at that charge, and so is metastable. The level between the two charges' lowest states is at 4.74 eV from the valence band's edge.", "In HSE06, DD-r²SCAN, HISS and r²SCAN the charge correction of Al_C–C_i(-3) is large or fits poorly, so the level is less sure."]}, "run_times": ["HSE06 relaxation and search for lower electronic states in our DFT code, 4 runs (217 atoms): 23 to 30 s each on one H100.", "HSE06 in our DFT code: both charges' relaxations, the points of both curves, and the searches for lower electronic states (217 atoms): 148 s on one H100.", "HSE06 relaxation of the perfect supercell, and band edges in the primitive cell, in our DFT code (216 atoms): 9 s on one H200.", "HSE06 electron–phonon couplings with the band edges in our DFT code (217 atoms): 96 s on one H100.", "DD-r²SCAN in our DFT code: both charges' relaxations, the points of both curves, and the searches for lower electronic states (217 atoms): 191 s on one H100.", "DD-r²SCAN relaxation of the perfect supercell, and band edges in the primitive cell, in our DFT code (216 atoms): 15 s on one H200.", "HISS in our DFT code: both charges' relaxations, the points of both curves, and the searches for lower electronic states (217 atoms): 204 s on one H100.", "HISS relaxation of the perfect supercell, and band edges in the primitive cell, in our DFT code (216 atoms): 27 s on one H200.", "r²SCAN in our DFT code: both charges' relaxations, the points of both curves, and the searches for lower electronic states (217 atoms): 1,010 s on 32 vCPUs (AMD EPYC 9755).", "r²SCAN relaxation of the perfect supercell, and band edges in the primitive cell, in our DFT code (216 atoms): 27 s on 32 vCPUs (Intel Xeon)."]}